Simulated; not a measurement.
{"formula": "Zr6RhCu5", "space_group": "Cmmm", "property": "magnetic ground state among collinear orders", "method": {"name": "r²SCAN", "program": "dft", "known_error": "On metals with no moment on V to Ni or in an f shell in our tests, it told rightly whether a magnet has a net moment or is an antiferromagnet in 4 of 7, gave moments to 7 of 18 that have no magnetic order, and made weak magnets' moments several times too large. Its competing phases and elements may have used any of our builds. Put on one zero, their energies agreed within 0.13 meV per atom in nine of ten, but about one magnetic run in fifty ended in another state."}, "notes": ["The moments are spins alone, and a site's is that within a sphere whose radius is about 0.4 of its atom's shortest bond.", "A label such as Zr1 counts that element's sites, in the structure's order."], "caution": "Some of these results are doubtful; see the notes after them.", "structure": {"cell": {"a": 4.59, "b": 13.813, "c": 6.572}, "sites": [["Zr", "4k", 0, 0, 0.25], ["Zr", "8n", 0, 0.3327, 0.2515], ["Rh", "2b", 0.5, 0, 0], ["Cu", "2c", 0.5, 0, 0.5], ["Cu", "4i", 0, 0.1691, 0], ["Cu", "4j", 0, 0.1638, 0.5]], "relaxed_in": "r²SCAN", "starting_structure": "a calculated one from the Alexandria database"}, "values": {"magnetic_order": "ferromagnetic", "kind_of_order_is_decided_in_this_method": false, "net_moment_μB_per_formula_unit": 2.6, "magnetisation_T": 0.15, "site_moments_μB": {"Zr1": 0.16, "Zr2": 0.27, "Rh": -0.09, "Cu1": 0.05, "Cu2": 0.05, "Cu3": 0.08}, "spin_polarisation_at_fermi_level_percent": -13, "list_of_orders": [{"order": "parallel spins", "energy_meV_per_magnetic_atom": 0}, {"order": "spins opposed in none of the Zr2–Zr2 pairs at 3.24 Å, none of the Zr1–Zr2 pairs at 3.26 Å, none of the Zr2–Zr2 pairs at 3.27 Å and half of the Zr1–Zr1 pairs at 3.29 Å (0.2 μB on only 2/3 of the Zr)", "energy_meV_per_magnetic_atom": 2.2}, {"order": "spins opposed in none of the Zr2–Zr2 pairs at 3.24 Å, none of the Zr1–Zr2 pairs at 3.26 Å, all of the Zr2–Zr2 pairs at 3.27 Å and half of the Zr1–Zr1 pairs at 3.29 Å (0.2 μB on only 2/3 of the Zr)", "energy_meV_per_magnetic_atom": 3.8}]}, "ground_state": {"method": "r²SCAN", "program": "dft", "energy_above_hull_meV_per_atom": 57}, "notes_on_the_results": {"notes": ["By their coarse meshes of k-points, the list's energies can be several meV off.", "The polarisation is averaged over about 0.1 eV, and is negative since it favours the minority spin.", "The magnetic order is undecided, since the lowest states are too close to rank with confidence. One of them has opposed spins and no net moment, and the values are for another. DFT often gives a metal weak moments that the real one lacks, so this one's may not be real.", "This is the lowest state found from 26 collinear starts. The list's distances and energies, per Zr, are from rougher runs with fewer k-points, on the structure relaxed from parallel spins. With the two compared states relaxed and with the full k-points, the best other state of short period (spins opposed in half of the Zr2–Zr2 pairs at 3.24 Å, half of Zr1–Zr2 at 3.26 Å, none of Zr2–Zr2 at 3.27 Å and none of Zr1–Zr1 at 3.29 Å) lies 4.2 meV per Zr higher. An order that turns over less often, as with two layers up and two down, or unevenly, as with one spin in four, lies closer to parallel spins, at +3.0 meV per Zr with the full k-points, but isn't counted as the best other state. At least one more order whose period is longer than the shortest in its direction lies closer too, and isn't counted either. The list leaves out further states, from +8.8 up."]}}